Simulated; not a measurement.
{"formula": "Al7BN8", "space_group": "Cm", "property": "point defect", "of": {"defect": "O on N's site", "site": ["N", "2a", 0.4203, 0, 0.6709]}, "method": {"name": "r²SCAN supercell at one k-point, searched from several starting structures in PBEsol, relaxed in VASP, given its energies by single points in our DFT code, corrected for its size, and set against HSE06's band edges, with VASP's changes of energy in a larger supercell of 240 atoms", "program": "VASP 6.6.1 for the supercells' structures, with our DFT code for their energies, our DFT code for the band edges and the permittivity, and pydefect 0.10.1 for the correction", "known_error": "Twenty donors' levels were 0.15 eV from measured ones on average, but the seven deeper than 0.1 eV were 0.4 off and the worst 1.4; formation energies were 0.5 eV off for Schottky and Frenkel pairs, nearly all in halides, and a like calculation of neutral oxygen vacancies was 0.8 eV off; those tests had no larger supercell. All those tests but the oxygen vacancies' had VASP's energies for the supercells, and not our DFT code's. The cells weren't relaxed again in our DFT code, which would usually change the energies only slightly."}, "notes": ["Only the nearest neighbours are listed, so longer bonds may be left out. An element's sites are numbered in the order in which the structure lists them. HSE06 often makes so wide a gap too narrow, by a few tenths of an eV or, in the widest, by over 2 eV, so levels may lie further from one edge or both than is given, and one just inside the true gap may be missed. The edges' error also passes into the formation energies of charged states, and of those with a shallow or localised carrier.", "The remaining notes are on the crystal's structure and ground state.", "The gap in r²SCAN is typically 20 to 30% too narrow, by our tests."], "caution": "Some of these results are doubtful; see the notes after them.", "structure": {"cell": {"a": 9.765, "b": 6.091, "c": 7.182, "beta": 132.7}, "sites": [["Al", "2a", 0, 0, 0], ["Al", "2a", 0.0951, 0, 0.6771], ["Al", "2a", 0.5158, 0, 0.004], ["Al", "4b", 0.2637, 0.2519, 0.5113], ["Al", "4b", 0.3422, 0.2446, 0.1726], ["B", "2a", 0.5887, 0, 0.6741], ["N", "2a", 0.3235, 0, 0.0039], ["N", "2a", 0.4203, 0, 0.6709], ["N", "2a", 0.7938, 0, 0.9766], ["N", "2a", 0.9055, 0, 0.6749], ["N", "4b", 0.0727, 0.2707, 0.5221], ["N", "4b", 0.1504, 0.2458, 0.1743]], "relaxed_in": "r²SCAN", "starting_structure": "an ordered model of a disordered alloy, made by putting other elements into a structure from the Materials Project or the Crystallography Open Database and relaxing it with the learned potential PET-OMat"}, "values": {"host_band_gap_eV": 5.09, "stable_charges": [1], "further_charges_may_be_stable": true, "transition_levels": [], "formation_energy_with_fermi_level_at_valence_band_top_eV": {"+1": -3.14}, "formation_energy_with_fermi_level_in_mid_gap_eV": -0.59, "growth_for_these_energies": {"favours_the_defect": "most", "chemical_potentials_from_elements_at_0_K_eV": {"O": -5.17, "N": -2.74}, "in_equilibrium_with": ["the phases into which the crystal would decompose, in its place", "solid AlN from the Materials Project", "solid Al₂O₃ from the Materials Project", "solid B₆O from the Materials Project"]}}, "ground_state": {"method": "r²SCAN", "program": "our DFT code", "energy_above_hull_meV_per_atom": 136, "magnetic_order": "none"}, "notes_on_the_results": {"notes": ["Charges from +1 to −1 were calculated, in a supercell of 96 atoms whose images lie 9.8 Å apart. There, at one mean-value k-point, away from Γ, VASP relaxed 35 defect structures with PBEsol, and then, with r²SCAN, the best at each charge that the defect held. A relaxation stops, often at its first step in the second functional, once it is predicted to gain under 4 meV more in the first or 8 meV in the second, and that gain is counted. One that runs out of steps may have up to 50 meV left. The size correction (after Kumagai and Oba) uses a static permittivity of 8.9 to 9.6 by axis. Each of three sites of N had its own search through the charges. The numbers here are for the site N2, on which the defect costs least in PBEsol at a charge of +1. Of the six sites that N has, only three were calculated.", "Aligned by the mean electrostatic potential, HSE06's valence-band top lies 0.67 eV below r²SCAN's, and its conduction-band bottom 0.06 eV above r²SCAN's, whose gap is 4.35 eV with the supercell's settings. Unless it is said below, a deep level stays put while those edges move, so its depth changes by that edge's shift.", "The formation energies and levels are from single points in our DFT code with r²SCAN, at the same k-point, on the structures that VASP relaxed: the perfect cell's and the defect's at charges of +1, 0 and −1. The elements' energies are our DFT code's too, as the chemical potentials are. The structures, the spins, the orbitals that decide which states count, the trapped electron's binding and the changes in the larger supercell are VASP's. So are r²SCAN's own gap and band edges above. Any other structure's energy is VASP's, plus the two codes' difference at the nearest of those charges.", "With r²SCAN, VASP also relaxed the states that are stable or nearly so in a larger supercell, of 240 atoms whose images lie 14.4 Å apart, and corrected them likewise. That changed their energies by −0.01 eV at +1 and +0.12 eV at −1. The results include those changes, while the structures and any other state's energy are the first cell's. Counting from the valence-band top, the first cell alone gave (+1/−1) unsettled at 4.50 eV.", "At a charge of +1, it has 3 Al at 1.82 Å, where N had 1 B at 1.63 Å and 3 Al at 1.90 Å (of which 1 B is now 2.63 Å away), and lies 0.5 Å off the site. At a charge of −1, it has 3 Al at 1.82 Å, where N had 1 B at 1.63 Å and 3 Al at 1.90 Å (of which 1 B is now 2.64 Å away), and lies 0.5 Å off the site.", "These energies put the crystal 136 meV per atom above its competing phases of other formulas, so it is taken as level with them, which narrows the chemical potentials' range or fixes them.", "The levels on the other sites are only for information, and are from r²SCAN's energies in the first supercell, counted from HSE06's valence-band top. On N4 it costs 0.49 eV more in mid-gap, and has (+1/−1) unsettled at 4.52 eV. On N6 it costs 0.57 eV more in mid-gap, and has (+1/−1) unsettled at 4.49 eV. So a lower state on another site may have been missed.", "These further numbers aren't settled. A state at a charge of 0 isn't counted, since a carrier might trap itself more deeply. If it is counted, then by r²SCAN's own states, at +1, 0 and −1, the metastable (+1/0) lies 0.51 eV below the conduction-band bottom. At a charge of 0 the search for a trapped electron found one that is bound by 0.86 eV, but only 16% of it lies on its leading atom. The distortion that traps the electron costs 1.57 eV, so that its light would peak at 2.66 eV.", "At a charge of −1, but for the move of the conduction-band bottom to HSE06's, electrons are bound hardly more deeply than in the perfect crystal, if at all, and may lie on the host. So that charge isn't counted. Whether a charge more negative than +1 is stable isn't known, since that turns on an energy that this method can't give.", "These numbers aren't settled, and are only for information. With the Fermi level at the valence-band top, the formation energy came out at 5.99 eV at a charge of −1. Counted from the valence-band top, the runs put the level (+1/−1) at 4.56 eV.", "N₂ and O₂ are taken as no richer than at 1000 K and 1 bar, and all else is at 0 K. With the Fermi level less than 3.14 eV above the valence-band top its energy is below zero, so it would form until it had pushed the Fermi level back. No growth is in equilibrium with so unstable a crystal. Its own atoms' chemical potentials are on average 0.14 eV higher than those that are used, and one element's may be several times that, which would shift the formation energies, but not the levels."]}, "run_times": {"this_property": ["Our DFT code, r²SCAN single point, 5 runs: from 10 s (16 atoms, 4×4×4 k-mesh) to 73 s (96 atoms, 1 k-point, spin-polarised) on 4 vCPUs, summing to 2.6 min.", "Our DFT code, HSE06 single point (16 atoms, 32 k-points): 18 s on 16 vCPUs (AMD EPYC).", "Our DFT code, r²SCAN single point with band energies (16 atoms, 108 k-points, bands at 4 k-points): 11 s on 4 vCPUs (AMD EPYC).", "Our DFT code, r²SCAN DFPT Γ-point phonons, permittivity and Born charges with their ground state (16 atoms, 4×4×4 k-mesh, further k-points of its own for the field's response): 24 s on 16 vCPUs (AMD EPYC).", "pydefect, finite-size charge corrections, 50 runs: 1 to 3 s each on 4 vCPUs (AMD EPYC), summing to 1.9 min.", "Its runs, timed or not, include those on the perfect crystal, and any on an element, but not those behind its hull of competing phases."]}}